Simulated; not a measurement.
{"formula": "Al3BN4", "space_group": "Cm", "property": "core-level binding energy in X-ray photoemission", "of": {"line": "Al 2p3/2"}, "method": {"name": "HSE06 without the valence electrons' spin–orbit coupling, with a core electron taken out of one atom in a supercell of 72 atoms, and the valence electrons relaxed (ΔSCF)", "program": "dft", "known_error": "In our tests without moments, this calculation in HSE06 missed 25 measured lines of B to Ti by 0.45 eV on average, mostly on the low side."}, "notes": ["The hole leaves the supercell charged. The DFT code adds 0.53 eV for its periodic images, with the electrons' permittivity of 4.4 to 4.5 that it gives in r²SCAN.", "Counted from the valence band's top, an energy tells as much of that top as of the atom's charge, and a spectrum that is counted from the Fermi level would lie higher.", "The sites of Al are numbered as the structure lists them, and a value without a site is the mean over its atoms.", "The energies are the calculation's own, with no measured line to set their scale. In the supercell, the DFT code's search for a lower state of the electrons was off. Satellites, vibrations and surfaces are left out.", "The remaining notes are on the crystal's structure and ground state.", "The gap in r²SCAN is typically 20 to 30% too narrow, by our tests."], "structure": {"cell": {"a": 10.835, "b": 2.993, "c": 5.17, "beta": 117.64}, "sites": [["Al", "2a", 0, 0, 0], ["Al", "2a", 0.2391, 0, 0.5791], ["Al", "2a", 0.4838, 0, 0.4781], ["B", "2a", 0.7332, 0, 0.0493], ["N", "2a", 0.0495, 0, 0.3857], ["N", "2a", 0.2869, 0, 0.2625], ["N", "2a", 0.5668, 0, 0.8904], ["N", "2a", 0.7998, 0, 0.8281]], "relaxed_in": "r²SCAN", "starting_structure": "an ordered model of a disordered alloy, made by putting other elements into a structure from the Materials Project or the Crystallography Open Database and relaxing it with the learned potential PET-OMat"}, "values": {"binding_energy_from_the_valence_band_top_eV": 70.87, "binding_energy_from_the_valence_band_top_by_site_eV": {"Al1": 70.91, "Al2": 70.96, "Al3": 70.75}, "counted_from": "the valence band's top"}, "ground_state": {"method": "r²SCAN", "program": "dft", "energy_above_hull_meV_per_atom": 259, "magnetic_order": "none"}, "notes_on_the_results": {"notes": ["The same calculation in plain r²SCAN gives a mean of 72.99 eV. Part of that difference is the core's own, and alike in all of the element's crystals."]}, "run_times": {"this_property": ["HSE06 single point (8 atoms, 48 k-points): 7 s on 16 vCPUs (AMD EPYC).", "r²SCAN DFPT permittivity and Born charges with their ground state (8 atoms, 135 k-points, 135-point k-mesh for the density and further k-points of its own for the field's response): 6 s on 16 vCPUs (AMD EPYC).", "pydefect, image-charge correction: 1 s on 4 vCPUs (AMD EPYC).", "HSE06 ΔSCF core-level binding energy from a ground state and a spin-polarised core-hole run, 3 runs (72 atoms, 6 k-points): 5.4 to 6.8 min each on 16 vCPUs (AMD EPYC), summing to 18 min.", "r²SCAN single point (8 atoms, 54 k-points): 4 s on 4 vCPUs (AMD EPYC).", "r²SCAN ΔSCF core-level binding energy from a ground state and a spin-polarised core-hole run, 3 runs (72 atoms, 6 k-points): 34 to 36 s each on 16 vCPUs (AMD EPYC), summing to 1.8 min.", "Together these used 5.2 vCPU-hours."]}}